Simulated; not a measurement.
{"material": "amorphous SiO₂/largely crystalline HfO₂ with an oxide layer of 50% P and 50% U", "family": "dipole layers between amorphous silica and largely crystalline hafnia", "design": {"dopant": "U", "codopant": "P", "share": 50}, "added_cations_1e14_per_cm2": {"P": 3.63, "U": 3.63}, "method": "Learned potentials made this structure. NEP89 quenched the two films, and PET-MAD relaxed them, and then, with every mass set to 25 u, melted the middle of the stack at 5000 K, held it at 3200 K for 4.5 ps, cooled it to 1400 K in 9 ps and then to 100 K, and relaxed it. r²SCAN at 500 eV (PAW, Γ point, dipole correction) then relaxed it for up to 12 steps, towards 0.12 eV/Å. Atoms tagged 0 stayed where the potentials put them, and those tagged 2 moved as one body. The undoped stacks' and crystalline oxides' values were calculated beforehand in the DFT code, with the same PAW files. A threshold shift is the vacuum step of a blank, which is the same stack with a layer of HfO₂, less this stack's. In trials with P alone, no chain of bonds joined the silica to the hafnia in 3 of 16 cells. The shift of such a cell is that of two separate faces with the oxide between them, and not of a bonded gate stack.", "check_against_measurements": "This method missed its check: for six elements, differences between mean shifts were 0.32 V off, where 0.25 was allowed and predicting no change gives 0.44. That supports a large change's direction, and not its size. The other quantities are unchecked. No measured shift was compared for P. No measured shift was compared for U.", "limits": "There is no silicon channel, gate metal or fixed charge, and the layer was put at the interface by hand. The potentials have no explicit long-range electrostatics. PET-MAD's energies favour large dipoles more than r²SCAN's do, so it probably exaggerates differences between layers. The slab's free faces can set its gap. The melt's height is fixed by an assumed volume for each oxide, which the added thickness mostly repeats.", "note": "This is one small glass. Its step scatters from glass to glass by 0.6 to 1.2 V, depending on the layer, so only the mean of many is a prediction. A state's shares are as the DFT code divides it among the atoms, and another division would give other shares.", "zero_of_the_shifts": "The blank only adds HfO₂ to HfO₂, which should shift nothing, yet its vacuum step lies 0.26 ± 0.05 V from that of the stack with no layer, for an unknown cause. So the zero of these shifts is unsure by about that much, and those from the blank were mostly more negative than the measured ones.", "threshold_shift_of_all_cells_V": {"mean": -0.467, "standard_error": 0.073, "cells": 119, "mean_from_the_stack_with_no_layer": -0.19}, "r2SCAN": {"vacuum_step_hafnia_less_silica_eV": -1.568, "slab_gap_eV": 1.163, "highest_filled_state_shares": {"O": 0.94, "Si": 0.0, "Hf": 0.06, "P": 0.0, "U": 0.0}, "lowest_empty_state_shares": {"O": 0.07, "Si": 0.0, "Hf": 0.0, "P": 0.0, "U": 0.92}, "threshold_shift_V": -0.059, "largest_force_left_eV_per_angstrom": 0.069, "dopants": {"P": {"effective_coordination_number": 3.94, "oxygen_bond_angstrom": 1.533, "share_of_its_oxygens_on_Si": 0.12, "share_of_its_oxygens_on_Hf": 0.5}, "U": {"effective_coordination_number": 4.45, "oxygen_bond_angstrom": 2.024, "share_of_its_oxygens_on_Si": 0.25, "share_of_its_oxygens_on_Hf": 0.35}}, "Si_O_Si_bridges": 43, "oxygens_on_one_Si": 10, "O_O_bonds": 0}, "structure_from_the_learned_potentials": {"cell_angstrom": [10.5, 10.5, 31.0], "elements": "O O O Si O Si Si Si O O O O O O Si O Si Si O O O O O O Si O Si O O Si Si Si O Si O O O Si Si O O O O O O O O Si O O O Si O Si O O O O O O Si O Si O Si O Si O Si O Si O O O O O O O Hf O O O O O O Hf Hf Hf O Hf O Hf O O Hf O O O O O O O O O O Hf O O Hf O O O O Hf O Hf Hf O O O O Hf O Hf O O Hf O O O Hf Hf O O Hf Hf Hf Hf O Hf Hf O O Hf O O O O P O O O U O O O O O O P U O U O P O O O U O O O P O", "tags": "101000111111111001111000110001010101111100111011101011100000001001110000112112112122122211111222121211211222112211112222212112211111212222212221111111111111111111111111111111", "positions_angstrom": [[6.448, 5.834, 19.674], [4.009, 0.845, 6.03], [8.888, 1.556, 14.327], [4.506, 9.771, 6.145], [3.148, 3.468, 6.497], [2.521, 4.906, 7.093], [2.983, 4.712, 9.971], [8.995, 3.003, 9.516], [4.926, 9.957, 12.379], [10.198, 5.133, 12.539], [6.718, 3.868, 12.323], [1.003, 9.393, 19.501], [1.553, 5.146, 10.635], [7.57, 7.284, 14.823], [3.896, 1.995, 9.925], [4.399, 2.02, 8.39], [7.486, 9.611, 6.336], [6.302, 10.172, 11.593], [3.368, 0.605, 10.531], [3.677, 7.651, 11.028], [9.734, 10.105, 12.682], [7.993, 0.663, 6.195], [10.472, 0.589, 6.579], [8.596, 8.468, 5.922], [9.846, 0.207, 14.202], [6.16, 6.655, 11.733], [9.773, 7.464, 6.478], [3.448, 8.718, 5.433], [9.188, 4.302, 8.607], [3.465, 0.103, 12.097], [3.411, 1.947, 7.092], [8.924, 8.888, 11.979], [0.634, 7.739, 5.588], [8.173, 2.566, 15.374], [2.069, 1.305, 7.75], [2.317, 9.475, 12.227], [1.495, 3.249, 12.525], [10.485, 6.584, 13.273], [0.595, 4.149, 11.575], [7.515, 3.04, 10.098], [2.666, 6.396, 6.385], [0.243, 10.16, 8.975], [9.187, 8.745, 10.388], [5.063, 2.541, 10.86], [9.181, 3.389, 16.392], [9.349, 5.873, 6.405], [5.981, 9.913, 10.023], [2.166, 8.01, 11.555], [1.21, 8.025, 10.233], [8.902, 1.745, 8.473], [2.753, 3.117, 10.006], [9.834, 4.478, 7.118], [4.355, 5.28, 10.626], [6.578, 2.618, 11.308], [10.114, 3.161, 10.685], [1.863, 9.152, 7.274], [10.144, 7.732, 8.054], [6.03, 9.548, 5.563], [9.42, 3.087, 6.313], [0.948, 4.583, 7.267], [9.185, 1.55, 6.873], [3.348, 5.159, 8.451], [5.004, 6.789, 10.579], [7.209, 9.273, 7.899], [2.166, 7.961, 6.159], [6.96, 1.145, 11.848], [10.455, 8.621, 9.401], [0.788, 3.798, 15.09], [1.078, 0.036, 7.635], [4.611, 9.432, 7.742], [5.838, 8.989, 8.697], [5.655, 7.423, 9.085], [4.464, 1.136, 17.903], [9.075, 9.718, 20.497], [1.718, 4.315, 25.514], [3.247, 4.293, 21.53], [8.371, 7.505, 21.208], [4.157, 0.806, 25.564], [10.121, 0.849, 19.816], [5.232, 4.79, 17.943], [1.753, 2.568, 23.558], [9.504, 9.478, 15.219], [1.717, 0.815, 25.511], [6.97, 7.809, 25.515], [3.643, 6.128, 19.914], [5.594, 4.309, 24.041], [0.346, 4.312, 24.039], [8.263, 6.058, 25.139], [0.821, 4.321, 21.91], [7.387, 2.802, 21.483], [3.062, 2.435, 15.944], [7.189, 5.928, 21.531], [5.852, 7.778, 21.869], [4.16, 4.308, 25.565], [5.594, 0.807, 24.042], [9.407, 0.811, 25.567], [3.773, 9.998, 20.154], [1.755, 9.56, 23.557], [8.942, 2.055, 20.614], [9.41, 4.31, 25.564], [1.035, 6.399, 19.601], [0.534, 7.718, 21.86], [9.726, 2.563, 23.749], [5.796, 4.388, 21.894], [9.261, 7.751, 18.164], [8.261, 9.558, 25.14], [9.731, 9.563, 23.751], [4.478, 2.558, 23.751], [7.268, 9.348, 21.439], [0.291, 5.11, 17.214], [7.004, 6.06, 23.555], [9.729, 6.06, 23.745], [2.991, 5.985, 16.361], [4.639, 4.22, 19.982], [7.435, 1.513, 16.4], [1.997, 2.291, 14.171], [8.26, 2.56, 25.142], [4.479, 9.557, 23.749], [7.006, 9.554, 23.558], [6.969, 4.312, 25.511], [1.719, 7.808, 25.508], [5.33, 0.871, 19.769], [1.755, 6.056, 23.552], [9.994, 7.916, 20.16], [7.337, 3.802, 14.77], [4.48, 6.058, 23.748], [0.343, 0.813, 24.041], [6.358, 0.767, 21.711], [0.596, 0.68, 21.808], [10.197, 6.647, 14.869], [2.249, 9.841, 21.543], [2.145, 2.561, 21.475], [9.411, 7.808, 25.561], [2.788, 4.122, 18.54], [0.346, 7.809, 24.036], [5.598, 7.807, 24.042], [3.01, 6.057, 25.137], [3.009, 2.559, 25.14], [4.159, 7.807, 25.565], [4.511, 8.076, 20.042], [3.011, 9.556, 25.139], [7.003, 2.558, 23.558], [6.966, 0.808, 25.511], [2.064, 5.985, 21.466], [7.32, 6.134, 17.238], [1.037, 8.107, 17.235], [3.33, 1.285, 13.145], [3.167, 0.946, 22.151], [6.092, 6.043, 18.117], [6.19, 2.838, 19.916], [6.141, 9.33, 19.867], [9.338, 0.595, 17.891], [2.193, 6.085, 17.934], [0.796, 2.68, 17.334], [7.537, 9.549, 16.957], [1.406, 1.804, 19.667], [7.05, 0.808, 18.698], [5.297, 7.34, 18.154], [3.069, 7.923, 21.559], [0.166, 3.792, 16.459], [6.747, 5.508, 13.502], [3.791, 2.335, 20.033], [2.748, 2.052, 17.849], [7.354, 9.129, 12.19], [1.773, 9.114, 18.097], [1.438, 7.122, 12.723], [3.012, 8.287, 18.491], [5.134, 5.651, 14.271], [8.754, 7.744, 16.259], [9.265, 7.458, 12.624], [8.433, 4.487, 21.573], [0.817, 0.789, 14.471], [7.852, 0.447, 17.48], [1.994, 10.455, 17.473]]}, "structure_after_r2SCAN": {"cell_angstrom": [10.5, 10.5, 31.0], "elements": "O O O Si O Si Si Si O O O O O O Si O Si Si O O O O O O Si O Si O O Si Si Si O Si O O O Si Si O O O O O O O O Si O O O Si O Si O O O O O O Si O Si O Si O Si O Si O Si O O O O O O O Hf O O O O O O Hf Hf Hf O Hf O Hf O O Hf O O O O O O O O O O Hf O O Hf O O O O Hf O Hf Hf O O O O Hf O Hf O O Hf O O O Hf Hf O O Hf Hf Hf Hf O Hf Hf O O Hf O O O O P O O O U O O O O O O P U O U O P O O O U O O O P O", "tags": "101000111111111001111000110001010101111100111011101011100000001001110000112112112122122211111222121211211222112211112222212112211111212222212221111111111111111111111111111111", "positions_angstrom": [[6.624, 5.817, 19.449], [4.009, 0.845, 6.03], [8.995, 1.632, 14.171], [4.506, 9.771, 6.145], [3.148, 3.468, 6.497], [2.521, 4.906, 7.093], [2.972, 4.697, 9.958], [8.982, 2.998, 9.504], [4.907, 9.918, 12.352], [10.137, 5.131, 12.454], [6.646, 3.896, 12.278], [1.176, 9.475, 19.274], [1.522, 5.15, 10.569], [7.551, 7.415, 14.712], [3.868, 1.972, 9.908], [4.399, 2.02, 8.39], [7.486, 9.611, 6.336], [6.288, 10.17, 11.589], [3.347, 0.566, 10.485], [3.66, 7.632, 10.99], [9.753, 10.126, 12.547], [7.993, 0.663, 6.195], [10.472, 0.589, 6.579], [8.596, 8.468, 5.922], [9.909, 0.253, 14.049], [6.182, 6.638, 11.668], [9.773, 7.464, 6.478], [3.448, 8.718, 5.433], [9.188, 4.302, 8.607], [3.455, 0.072, 12.051], [3.411, 1.947, 7.092], [8.906, 8.902, 11.906], [0.634, 7.739, 5.588], [8.3, 2.632, 15.237], [2.069, 1.305, 7.75], [2.307, 9.45, 12.219], [1.526, 3.305, 12.455], [10.475, 6.573, 13.188], [0.577, 4.152, 11.508], [7.508, 3.04, 10.105], [2.666, 6.396, 6.385], [0.243, 10.16, 8.975], [9.127, 8.739, 10.319], [5.034, 2.51, 10.849], [9.269, 3.4, 16.327], [9.349, 5.873, 6.405], [5.98, 9.921, 10.017], [2.156, 7.998, 11.527], [1.17, 8.022, 10.236], [8.902, 1.745, 8.473], [2.734, 3.105, 9.988], [9.834, 4.478, 7.118], [4.341, 5.264, 10.627], [6.545, 2.609, 11.29], [10.108, 3.13, 10.668], [1.863, 9.152, 7.274], [10.144, 7.732, 8.054], [6.03, 9.548, 5.563], [9.42, 3.087, 6.313], [0.948, 4.583, 7.267], [9.185, 1.55, 6.873], [3.348, 5.159, 8.451], [4.987, 6.771, 10.539], [7.209, 9.273, 7.899], [2.166, 7.961, 6.159], [6.93, 1.15, 11.864], [10.434, 8.626, 9.384], [0.82, 3.83, 14.965], [1.078, 0.036, 7.635], [4.611, 9.432, 7.742], [5.838, 8.989, 8.697], [5.655, 7.423, 9.085], [4.637, 1.218, 17.685], [9.255, 9.819, 20.306], [1.913, 4.417, 25.296], [3.428, 4.39, 21.293], [8.533, 7.587, 20.932], [4.352, 0.908, 25.346], [10.264, 0.931, 19.571], [5.328, 4.908, 17.701], [1.948, 2.671, 23.34], [9.551, 9.532, 15.067], [1.912, 0.917, 25.293], [7.165, 7.912, 25.297], [3.789, 6.234, 19.677], [5.79, 4.411, 23.823], [0.541, 4.414, 23.821], [8.458, 6.16, 24.921], [1.006, 4.422, 21.686], [7.567, 2.898, 21.264], [3.172, 2.543, 15.784], [7.366, 6.017, 21.319], [6.037, 7.863, 21.64], [4.355, 4.41, 25.347], [5.789, 0.91, 23.824], [9.602, 0.913, 25.349], [3.907, 10.1, 19.902], [1.95, 9.662, 23.339], [9.095, 2.162, 20.324], [9.605, 4.412, 25.346], [1.163, 6.48, 19.431], [0.708, 7.845, 21.65], [9.921, 2.665, 23.531], [5.969, 4.49, 21.672], [9.346, 7.856, 17.981], [8.456, 9.66, 24.922], [9.926, 9.665, 23.533], [4.673, 2.66, 23.533], [7.443, 9.429, 21.221], [0.413, 5.115, 17.119], [7.2, 6.163, 23.337], [9.924, 6.163, 23.527], [3.02, 6.034, 16.116], [4.814, 4.331, 19.771], [7.498, 1.571, 16.197], [2.041, 2.322, 14.062], [8.455, 2.662, 24.924], [4.674, 9.659, 23.531], [7.201, 9.657, 23.34], [7.164, 4.414, 25.293], [1.914, 7.911, 25.29], [5.481, 0.966, 19.596], [1.95, 6.159, 23.334], [10.181, 8.002, 19.948], [7.553, 3.921, 14.61], [4.675, 6.16, 23.53], [0.538, 0.916, 23.823], [6.536, 0.866, 21.5], [0.76, 0.79, 21.586], [10.146, 6.622, 14.772], [2.409, 9.952, 21.323], [2.294, 2.671, 21.261], [9.606, 7.91, 25.343], [2.918, 4.221, 18.287], [0.541, 7.911, 23.818], [5.793, 7.909, 23.824], [3.205, 6.159, 24.919], [3.204, 2.662, 24.922], [4.354, 7.909, 25.347], [4.662, 8.193, 19.813], [3.206, 9.659, 24.921], [7.198, 2.66, 23.34], [7.161, 0.911, 25.293], [2.236, 6.085, 21.248], [7.488, 6.141, 17.034], [1.168, 8.165, 17.043], [3.355, 1.298, 13.052], [3.347, 1.061, 21.898], [6.257, 6.102, 17.918], [6.333, 2.924, 19.721], [6.291, 9.449, 19.673], [9.441, 0.64, 17.646], [2.312, 6.15, 17.733], [0.902, 2.667, 17.185], [7.582, 9.622, 16.78], [1.579, 1.849, 19.47], [7.19, 0.911, 18.516], [5.551, 7.445, 17.98], [3.244, 8.034, 21.331], [0.258, 3.805, 16.36], [6.968, 5.576, 13.351], [3.93, 2.442, 19.759], [2.919, 2.104, 17.683], [7.348, 9.133, 12.186], [1.935, 9.184, 17.868], [1.442, 7.08, 12.686], [3.192, 8.372, 18.226], [5.382, 5.691, 14.161], [8.777, 7.834, 16.114], [9.26, 7.46, 12.54], [8.607, 4.576, 21.38], [0.888, 0.8, 14.325], [7.946, 0.519, 17.283], [2.141, 10.519, 17.223]]}, "run_times": ["melt and quench of 2 cells with the learned potential PET-MAD, 64 runs (174 atoms): 2,369 to 5,615 s each on 4 vCPUs (AMD EPYC, Intel Xeon).", "r²SCAN relaxation, 128 runs (174 atoms): 483 to 8,116 s each on 16 vCPUs (AMD EPYC, Intel Xeon).", "HSE06 single point, 4 runs (174 atoms): 619 to 844 s each on 16 vCPUs (AMD EPYC)."]}